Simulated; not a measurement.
{"formula": "BaCaRh4", "space_group": "F-43m", "property": "band gap", "method": {"name": "HSE06, without phonons or spin–orbit coupling", "program": "dft", "known_error": "In our tests HSE06 closed several narrow gaps, of up to 0.3 eV, and an optical one of 0.75 eV. A zero can also be false where the real crystal has a lower symmetry."}, "caution": "The crystal's structure or ground state is in some doubt; see the notes after the results.", "values": {"band_gap_eV": 0.0}, "structure": {"cell": {"a": 7.692}, "sites": [["Ba", "4a", 0, 0, 0], ["Ca", "4c", 0.25, 0.25, 0.25], ["Rh", "16e", 0.6245, 0.6245, 0.6245]], "relaxed_in": "r²SCAN", "starting_structure": "a calculated one from the Alexandria database"}, "ground_state": {"method": "r²SCAN", "program": "dft", "energy_above_hull_meV_per_atom": 78, "band_gap_eV": 0.0, "magnetic_order": "ferromagnetic"}, "notes_on_the_results": {"notes": ["Neither spin has a gap at the Fermi level in HSE06.", "The remaining notes are on the crystal's structure and ground state.", "DFT often gives a metal weak moments that the real one lacks, so this one's may not be real."]}, "run_times": {"this_property": ["HSE06 single point with band energies (6 atoms, 5×5×5 k-mesh, bands at 7 k-points, spin-polarised): 31 s on 16 vCPUs (AMD EPYC)."]}}